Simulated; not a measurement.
{"formula": "Ta3CrB8", "space_group": "P6/mmm", "property": "electric field gradients and quadrupole couplings", "method": {"name": "r²SCAN", "program": "dft", "known_error": "In our tests on 74 crystals, none a known magnet or with a U, 83 quadrupole couplings lay typically 10% from the measured ones, but small ones can be far off, and in four salts with nearly degenerate d orbitals Fe's Mössbauer splittings were mostly 1.6 to 3 times too large."}, "notes": ["The gradients are for atoms at rest. Vzz is the tensor's principal value of largest size. A coupling is the size of eQVzz/h, for the isotope's tabulated quadrupole moment Q (Stone, IAEA, INDC(NDS)-0833, 2021). A site's number counts its element's sites in the structure's order.", "Spin–orbit coupling is left out, which can move the gradients at and beside Ta. In our tests it moved some heavy elements' by next to nothing, and Bi's in Bi₂Se₃ by over half.", "The gradients are those of the magnetic state, whose order, uneven filling of the orbitals or slight distortion can give a site a gradient or an asymmetry that the structure's symmetry forbids. Where it makes a site's atoms differ, the largest is given. An NQR line leaves out the hyperfine field of that order, which would split it.", "The remaining notes are on the crystal's structure and ground state.", "r²SCAN puts the magnetic metals Cr, Fe and Co too low in energy beside many of their compounds, so one that has been made can seem unstable, most of all where that element is among its competing phases.", "r²SCAN can give a metal moments that are too large, or that the real one lacks, and can choose the wrong order."], "caution": "Some of these results are doubtful; see the notes after them.", "structure": {"cell": {"a": 3.072, "c": 12.985}, "sites": [["Ta", "1a", 0, 0, 0], ["Ta", "2e", 0, 0, 0.2532], ["Cr", "1b", 0, 0, 0.5], ["B", "4h", "1/3", "2/3", 0.1275], ["B", "4h", "1/3", "2/3", 0.3832]], "relaxed_in": "r²SCAN", "starting_structure": "a calculated one, made by putting other elements into a structure from the Materials Project or the Crystallography Open Database and relaxing it with the learned potential PET-OMat"}, "values": {"sites": {"Ta1": {"Vzz_1e21_V_per_m2": 10.4, "asymmetry": 0.0, "isotope": "181Ta", "quadrupole_coupling_size_MHz": 799, "highest_NQR_line_MHz": 171}, "Ta2": {"Vzz_1e21_V_per_m2": 9.18, "asymmetry": 0.0, "isotope": "181Ta", "quadrupole_coupling_size_MHz": 703, "highest_NQR_line_MHz": 151}, "Cr": {"Vzz_1e21_V_per_m2": 3.11, "asymmetry": 0.0, "isotope": "53Cr", "quadrupole_coupling_size_MHz": 11.3, "highest_NQR_line_MHz": 5.65}, "B1": {"Vzz_1e21_V_per_m2": 0.03}, "B2": {"Vzz_1e21_V_per_m2": 0.32, "asymmetry": 0.0, "Vzz_axis": "along c", "isotope": "11B", "quadrupole_coupling_size_MHz": 0.312, "highest_NQR_line_MHz": 0.156}}}, "ground_state": {"method": "r²SCAN", "program": "dft", "energy_above_hull_meV_per_atom": 48, "magnetic_order": "antiferromagnetic", "kind_of_order_is_decided_in_this_method": false}, "notes_on_the_results": {"notes": ["By Löwdin's projections, B1's p orbital along the axis of Vzz holds 0.92 electrons, and the two across it 0.86 each on average; B2's p orbital along the axis of Vzz holds 0.90 electrons, and the two across it 0.87 each on average. These counts move charge from anions to cations, so they compare only between sites with like neighbours, and to about 0.03 electron. In our tests an imbalance of under 0.2 electron followed the gradient poorly.", "At Ta1, Ta2 and Cr, a coarser mesh of k-points may change the gradient by up to a quarter, or by 0.04 × 10²¹ V/m² where it is small.", "At B1 the asymmetry comes out as 0.00, with Vzz along c, and 11B's coupling and highest NQR line as 0.034 and 0.017 MHz. Only Vzz is given as a value, and it shows only that the gradient is near zero, since in a metal so small a one may be mostly the k-mesh's noise.", "The remaining notes are on the crystal's structure and ground state.", "The magnetic order is undecided, since the lowest states are too close to rank with confidence."]}, "run_times": {"this_property": ["r²SCAN single point with electric field gradients, 2 runs (24 atoms, spin-polarised): 19 s (512 k-points) and 23 s (1,323 k-points) on 16 vCPUs (AMD EPYC).", "r²SCAN single point (24 atoms, 512 k-points, spin-polarised): 26 s on 16 vCPUs (AMD EPYC).", "Together these used 18 vCPU-minutes."]}}